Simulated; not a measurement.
{"formula": "ScBr3", "space_group": "R-3", "property": "one free layer's structure and bands, and the energy to peel it off the crystal", "method": {"name": "r²SCAN+rVV10, with HSE06 for the gap that is marked so", "program": "dft", "known_error": "In our tests its exfoliation energies lay within the wide scatter of measurements for three crystals and 35% under the one measurement for a fourth, the gaps of 11 monolayers were on average a fifth narrower than tunnelling spectra give on a substrate (which itself narrows them), and the ionisation energies of three dichalcogenides were within 0.15 eV of the usual values on a substrate, so that with the narrow gaps their affinities came out 0.4 to 0.6 eV too large, while wide-gap BN's ionisation energy was 1.5 eV too small. Those tests were all without HSE06."}, "notes": ["The layer's values leave out spin–orbit coupling.", "The shortest contact between the crystal's layers is Br–Br.", "The layer was relaxed with about 14 Å of vacuum between its images, keeping its symmetry, and wasn't tested for distortions or unstable vibrations. Its cell is converged to about 0.3% by its stress, with any steps made between relaxations in fixed cells.", "The space group and the ground state are the bulk crystal's, as are the sizes of the errors in the later notes, though their warnings about the method hold for the layer too.", "The remaining notes are on the crystal's structure and ground state.", "The gap of a halide in r²SCAN+rVV10 is typically 25 to 35% too narrow, by our tests."], "caution": "Some of these results are doubtful; see the notes after them.", "structure": {"free_layer": {"layer_group_in_its_standard_setting": "p-31m", "cell": {"a": 6.672, "b": 6.672, "gamma": 120.0}, "columns": ["element", "x", "y", "height_Å"], "atoms": [["Sc", 0.3333, 0.6667, 0.0], ["Sc", 0.6667, 0.3333, 0.0], ["Br", 0.0, 0.352, -1.523], ["Br", 0.352, 0.0, -1.523], ["Br", 0.648, 0.648, -1.523], ["Br", 0.0, 0.648, 1.523], ["Br", 0.352, 0.352, 1.523], ["Br", 0.648, 0.0, 1.523]], "relaxed_in": "r²SCAN+rVV10"}, "bulk_crystal": {"cell": {"a": 6.655, "c": 18.726}, "sites": [["Sc", "6c", 0, 0, 0.1664], ["Br", "18f", 0.0007, 0.3504, 0.4187]], "relaxed_in": "r²SCAN+rVV10", "starting_structure": "a calculated one from the Materials Cloud three-dimensional crystals database, as copied in the data set Massive Atomic Diversity"}}, "values": {"exfoliation_energy_meV_per_Å2": 11.9, "exfoliation_energy_meV_per_atom": 57, "layer_band_gap_eV": 3.45, "layer_gap_is_direct": null, "layer_least_direct_gap_eV": 3.52, "layer_least_direct_gap_at": "M", "layer_band_gap_hse06_eV": 4.35, "layer_ionisation_energy_eV": 7.59, "layer_electron_affinity_eV": 4.14, "layer_magnetic_order": "none", "layer_thickness_between_outermost_nuclei_Å": 3.05, "layer_strain_when_freed_percent": 0.3, "layer_spacing_in_the_crystal_Å": 6.24, "shortest_contact_between_layers_Å": 3.86}, "ground_state": {"method": "r²SCAN+rVV10", "program": "dft", "energy_above_hull_meV_per_atom": 0, "magnetic_order": "none"}, "notes_on_the_results": {"notes": ["The layer's gap comes out indirect, with its valence top at Γ and its conduction bottom at M, but by under 0.1 eV, too little for the method to settle.", "In HSE06, by the DFT code, at the same positions and without spin–orbit coupling, the layer's gap is 4.35 eV, direct or nearly so. The crystal's gap in HSE06 is 4.17 eV."]}, "run_times": {"this_property": ["r²SCAN+rVV10 single point, 7 runs (8 atoms): from 7 s to 12 s (both of those: 80 k-points) on 4 vCPUs (AMD EPYC), summing to 63 s.", "r²SCAN+rVV10 relaxation in a fixed cell, 3 runs (8 atoms, 16 k-points, cell with vacuum): from 12 s (3 steps) to 13 s (4 steps) on 4 vCPUs (AMD EPYC), summing to 37 s.", "r²SCAN+rVV10 single point with band energies (8 atoms, 16 k-points, bands at 28 k-points, cell with vacuum): 8 s on 16 vCPUs (AMD EPYC).", "r²SCAN+rVV10 single point with band energies (8 atoms, 16 k-points, bands at 17 k-points, cell with vacuum): 8 s on 4 vCPUs (AMD EPYC).", "HSE06 single point with band energies, 2 runs (8 atoms): 8 s (25 k-points, bands at 2 k-points) and 12 s (12 k-points, bands at 5 k-points, cell with vacuum) on 16 vCPUs (AMD EPYC).", "Together these used 15 vCPU-minutes."]}}